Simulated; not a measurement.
{"formula": "Hf4NbC4", "space_group": "I4/m", "property": "surface energy and work function", "of": {"face": "(1 1 0)", "termination": "half a plane of Nb, with HfC at 1.03 Å beneath it as cut"}, "method": {"name": "r²SCAN on a slab", "program": "dft", "known_error": "In our r²SCAN tests, work functions were 0.2 eV too low on average and up to 0.7 (37 faces of 16 crystals), and five elements' mean surface energies within 21% of measurement; compounds' are untested."}, "notes": ["The surface stress is rough: in our test on one face of a metal, it went from 0.8 to 1.9 N/m with the mesh and the thickness.", "The cut leaves half of one plane on each side, and a face that ends in a whole plane can have very different values.", "The cut breaks 25.3 Hf–Nb (3.16 to 3.32 Å), 16.8 Hf–Hf (3.21 to 3.37 Å), 8.4 Hf–C (2.27 Å) and 8.4 Nb–C (2.25 Å) bonds per nm², for the two new faces together.", "The slab is bare and stoichiometric. A learned potential (PET-OMat) chose its cut and starting positions, from which r²SCAN relaxed it. A reconstruction may have been missed, and no other thickness was tried.", "The values leave out spin–orbit coupling."], "structure": {"cell": {"a": 7.261, "c": 4.625}, "sites": [["Hf", "8h", 0.1907, 0.3912, 0], ["Nb", "2a", 0, 0, 0], ["C", "8h", 0.0963, 0.7048, 0]], "relaxed_in": "r²SCAN", "starting_structure": "a calculated one from the Alexandria database", "slab": {"atoms": 54, "thickness_A": 15.4, "surface_cell": {"a": 5.63, "b": 8.63, "gamma": 77.7}}}, "values": {"surface_energy_J_per_m2": 2.71, "work_function_eV": 2.89, "tensile_surface_stress_averaged_over_directions_N_per_m": 0.8, "outer_atoms_move_out_from_slab_middle_A": {"Nb": -0.26}}, "ground_state": {"method": "r²SCAN", "program": "dft", "energy_above_hull_meV_per_atom": 70, "magnetic_order": "none"}, "notes_on_the_results": {"notes": ["Another cut of this face gives 2.72 J/m², as the mean of its two sides."]}, "run_times": {"this_property": ["The learned potential PET-OMat, first guess at the structure, which DFT may not use (9 atoms): 10 s on 4 vCPUs (AMD EPYC).", "The learned potential PET-OMat, screening and relaxations of candidate slabs, 3 runs (at most 112 atoms): from 39 s (1 face) to 3.2 min (14 faces) on 16 vCPUs (AMD EPYC), summing to 5.3 min.", "r²SCAN relaxation in a fixed cell (45 atoms, 25 k-points, cell with vacuum, 6 steps): 58 s on 4 vCPUs (AMD EPYC 9R45).", "r²SCAN relaxation in a fixed cell, 3 runs (cell with vacuum): from 65 s (27 atoms, 49 k-points, 6 steps) to 2.4 min (54 atoms, 35 k-points, 6 steps) on 16 vCPUs (Intel Xeon), summing to 4.7 min.", "r²SCAN single point, 2 runs: 2.4 min (45 atoms, 64 k-points, cell with vacuum) and 6.4 min (9 atoms, 1,856 k-points) on 4 vCPUs (Intel Xeon).", "r²SCAN single point, 6 runs: from 23 s (9 atoms, 1,872 k-points) to 3.0 min (54 atoms, 70 k-points, cell with vacuum) on 16 vCPUs, summing to 8.8 min.", "Together these used 5.7 vCPU-hours.", "These runs were for 4 cuts of its faces together."]}}